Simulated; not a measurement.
{"formula": "Sr3Zn3Al2", "space_group": "Cmcm", "property": "plasma frequency and Fermi velocity", "method": {"name": "r²SCAN", "program": "The DFT code and BoltzTraP2 26.3.1", "known_error": "In our tests on 28 metals, its plasma frequencies missed the measured ones by 13% in the median and were mostly too high, most of all in the magnets Fe and FeSn, at 1.7 and 2.6 times the measured."}, "notes": ["BoltzTraP2 interpolated the bands from 620 irreducible k-points. The sums over the Fermi surface are at 300 K, without spin–orbit coupling. The plasma frequency is Drude's, unscreened. All electrons are taken to have one mean free path λ, which isn't calculated. Correlations that make electrons heavier are left out."], "values": {"plasma_frequency_eV": 2.98, "rms_fermi_velocity_1e5_m_per_s": 4.18, "resistivity_times_mean_free_path_1e-16_ohm_m2": 25.2, "lowest_plasma_frequency_eV": 2.14, "highest_plasma_frequency_eV": 3.55, "resistivity_times_mean_free_path_along_best_axis_1e-16_ohm_m2": 17.5, "resistivity_times_mean_free_path_along_worst_axis_1e-16_ohm_m2": 41.4}, "structure": {"cell": {"a": 4.716, "b": 11.301, "c": 15.605}, "sites": [["Sr", "4c", 0, 0.1002, 0.25], ["Sr", "8f", 0, 0.4029, 0.1031], ["Zn", "4c", 0, 0.7952, 0.25], ["Zn", "8f", 0, 0.1185, 0.0378], ["Al", "8f", 0, 0.3001, 0.5976]], "relaxed_in": "r²SCAN", "starting_structure": "a calculated one from the Alexandria database"}, "ground_state": {"method": "r²SCAN", "program": "dft", "energy_above_hull_meV_per_atom": 19, "magnetic_order": "none"}, "notes_on_the_results": {"notes": ["The plasma frequency is 3.55 eV along a, 3.07 along c and 2.14 along b, with a root mean square of 2.98. On their own k-mesh, these sums have 0.50 states per eV and atom at the Fermi level.", "The resistivity times λ is 17.5 × 10⁻¹⁶ Ω m² along a, 26.7 along c and 41.4 along b, with a harmonic mean of 25.2."]}, "run_times": {"this_property": ["r²SCAN single point with band energies, 7 runs (16 atoms, 120 k-points): from 12 s (bands at 42 k-points) to 65 s (bands at 320 k-points) on 16 vCPUs (AMD EPYC), summing to 4.4 min.", "BoltzTraP2, band interpolation and Boltzmann transport, 4 runs (16 atoms, 8 bands): from 3 s (42 irreducible k-points) to 5 s (620 irreducible k-points) on 4 vCPUs (AMD EPYC), summing to 14 s.", "Together these used 72 vCPU-minutes."]}}